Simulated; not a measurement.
{"material": "amorphous HfSiO₄ on 4H-SiC", "family": "amorphous insulators on GaN and silicon carbide", "design": {"channel": "4H-SiC", "host": "Hf", "guest": "Si", "share": 0.5, "nitrogen": 0}, "what": "one periodic stack of amorphous HfSiO₄ and 4H-SiC(0001), with two interfaces", "formula": "Hf17C120H24O80Si137", "method": "Quenched from the melt with the learned potential PET-MAD, and partly relaxed in r²SCAN with the channel's inner planes held. The barriers use this stack's line-up, HSE06 edges for the channel, and dielectric-dependent PBE0 edges for the vibrating glass. The channel is two mirrored halves, whose backs are capped with hydrogen and face each other across a gap.", "check_against_measurements": {"summary": "Barriers for holes were compared with 18 photoemission values from three groups, mostly of simple oxides on GaN. A change of insulator within one group's values was 0.63 eV off, against 1.03 eV for predicting no change, but among the metal oxides alone it was hardly better than predicting no change. Barriers for electrons failed the same check (1.6 eV off, no better than no change), and oxynitrides, the interface's own dipole and the other properties are unchecked.", "properties": {"barrier for holes": {"bar": "missed, with an error in a change of 0.63 eV, where 0.5 was allowed and predicting no change gives 1.03", "least_change_taken_as_resolved": "0.65 eV"}}, "failed": {"barrier for electrons": "an error in a change of 1.63 eV, against a bar of 0.50 and 1.60 for predicting no change"}}, "known_limit": "Against 12 measured cases on GaN and SiC, ten of this method's conduction edges were within about 0.8 eV, as often high as low. MgO's was about 3 eV too low, and that of an oxide of Al and Ti 1.5 eV too high. So a change in the barrier for electrons between insulators was no better than predicting none.", "caveats": ["By our own rule, a cell is partly crystallised if its cations' strongest Bragg peak is over half a perfect crystal's. Glassy ones have 0.15 to 0.4 of it, and some lie between.", "The hybrid's gaps of these glasses can miss those of real films by about 2 eV either way. Silica's is 9.9 eV against a measured 8.9 (Afanas'ev and Stesmans, 2000), and MgO's barriers on GaN are 2.3 eV for holes and 0.1 for electrons, against a measured 1.2 and 2.8 (Supardan and colleagues, 2019)."], "against_photoemission": "This very pair wasn't compared. In the check's Al₂Hf₂O₇ on 4H-SiC, the insulator's conduction edge over the channel's valence edge is 0.24 eV below one group's measured value, and the barrier for holes is 1.01 eV above one group's measured value. In the check's HfO₂ on 4H-SiC, the insulator's conduction edge over the channel's valence edge is 0.23 eV above one group's measured value, and the barrier for holes is 0.57 eV above one group's measured value. In the check's SiO₂ on 4H-SiC, the insulator's conduction edge over the channel's valence edge is 0.13 eV above one group's measured value, and the barrier for holes is 0.88 eV above one group's measured value. This design may miss by another amount.", "quench_ps": 13.8, "partly_crystallised": false, "strongest_bragg_peak_of_the_cations": 0.236, "barriers_ev": {"electrons": 1.497, "holes": 2.927}, "r2scan_gap_at_one_k_point_ev": 2.442, "largest_force_left_ev_angstrom": 0.08, "structure_from_learned_potential": {"lattice_angstrom": [[9.228, 5.328, 0.0], [-9.228, 5.328, 0.0], [0.0, 0.0, 45.587]], "sites_fractional": [["Si", 0.9997, 0.5031, 0.6031], ["Si", 0.1659, 0.831, 0.6016], ["Si", 0.9998, 0.0035, 0.603], ["Si", 0.1672, 0.3331, 0.5992], ["Si", 0.3289, 0.6581, 0.6018], ["Si", 0.3297, 0.1631, 0.5987], ["Si", 0.4991, 0.4994, 0.5996], ["Si", 0.6668, 0.8357, 0.6031], ["Si", 0.4963, 0.9963, 0.6009], ["Si", 0.657, 0.322, 0.6038], ["Si", 0.8313, 0.6713, 0.6011], ["Si", 0.8339, 0.1646, 0.6027], ["C", 0.1655, 0.6649, 0.5876], ["C", 0.3308, 0.9962, 0.5868], ["C", 0.1633, 0.1644, 0.5862], ["C", 0.3332, 0.4985, 0.586], ["C", 0.4968, 0.8289, 0.5888], ["C", 0.4992, 0.3313, 0.5873], ["C", 0.6653, 0.669, 0.5874], ["C", 0.8332, 0.9991, 0.5879], ["C", 0.6658, 0.1635, 0.588], ["C", 0.8275, 0.4969, 0.5904], ["C", 0.001, 0.836, 0.5882], ["C", 0.9983, 0.3352, 0.5886], ["Si", 0.1665, 0.6662, 0.5462], ["Si", 0.3326, 0.9987, 0.5457], ["Si", 0.1653, 0.1657, 0.5455], ["Si", 0.3334, 0.5001, 0.5453], ["Si", 0.4995, 0.8324, 0.5466], ["Si", 0.5005, 0.3331, 0.5459], ["Si", 0.6667, 0.6678, 0.546], ["Si", 0.8334, 0.9997, 0.5465], ["Si", 0.6668, 0.1664, 0.5465], ["Si", 0.8318, 0.4988, 0.5471], ["Si", 0.0004, 0.8345, 0.5464], ["Si", 0.9992, 0.3339, 0.5465], ["C", 0.1667, 0.5, 0.5322], ["C", 0.3333, 0.8333, 0.5322], ["C", 0.1667, 1.0, 0.5322], ["C", 0.3333, 0.3333, 0.5322], ["C", 0.5, 0.6667, 0.5322], ["C", 0.5, 0.1667, 0.5322], ["C", 0.6667, 0.5, 0.5322], ["C", 0.8333, 0.8333, 0.5322], ["C", 0.6667, 1.0, 0.5322], ["C", 0.8333, 0.3333, 0.5322], ["C", 0.0, 0.6667, 0.5322], ["C", 0.0, 0.1667, 0.5322], ["Si", 0.1667, 0.5, 0.4907], ["Si", 0.3333, 0.8333, 0.4907], ["Si", 0.1667, 1.0, 0.4907], ["Si", 0.3333, 0.3333, 0.4907], ["Si", 0.5, 0.6667, 0.4907], ["Si", 0.5, 0.1667, 0.4907], ["Si", 0.6667, 0.5, 0.4907], ["Si", 0.8333, 0.8333, 0.4907], ["Si", 0.6667, 1.0, 0.4907], ["Si", 0.8333, 0.3333, 0.4907], ["Si", 0.0, 0.6667, 0.4907], ["Si", 0.0, 0.1667, 0.4907], ["C", 0.1667, 0.6667, 0.4768], ["C", 0.3333, 0.0, 0.4768], ["C", 0.1667, 0.1667, 0.4768], ["C", 0.3333, 0.5, 0.4768], ["C", 0.5, 0.8333, 0.4768], ["C", 0.5, 0.3333, 0.4768], ["C", 0.6667, 0.6667, 0.4768], ["C", 0.8333, 0.0, 0.4768], ["C", 0.6667, 0.1667, 0.4768], ["C", 0.8333, 0.5, 0.4768], ["C", 0.0, 0.8333, 0.4768], ["C", 0.0, 0.3333, 0.4768], ["Si", 0.1667, 0.6667, 0.4354], ["Si", 0.3333, 0.0, 0.4354], ["Si", 0.1667, 0.1667, 0.4354], ["Si", 0.3333, 0.5, 0.4354], ["Si", 0.5, 0.8333, 0.4354], ["Si", 0.5, 0.3333, 0.4354], ["Si", 0.6667, 0.6667, 0.4354], ["Si", 0.8333, 0.0, 0.4354], ["Si", 0.6667, 0.1667, 0.4354], ["Si", 0.8333, 0.5, 0.4354], ["Si", 0.0, 0.8333, 0.4354], ["Si", 0.0, 0.3333, 0.4354], ["C", 1.0, 0.5, 0.4218], ["C", 0.1667, 0.8333, 0.4218], ["C", 0.0, 0.0, 0.4218], ["C", 0.1667, 0.3333, 0.4218], ["C", 0.3333, 0.6667, 0.4218], ["C", 0.3333, 0.1667, 0.4218], ["C", 0.5, 0.5, 0.4218], ["C", 0.6667, 0.8333, 0.4218], ["C", 0.5, 1.0, 0.4218], ["C", 0.6667, 0.3333, 0.4218], ["C", 0.8333, 0.6667, 0.4218], ["C", 0.8333, 0.1667, 0.4218], ["Si", 1.0, 0.5, 0.3802], ["Si", 0.1667, 0.8333, 0.3802], ["Si", 0.0, 0.0, 0.3802], ["Si", 0.1667, 0.3333, 0.3802], ["Si", 0.3333, 0.6667, 0.3802], ["Si", 0.3333, 0.1667, 0.3802], ["Si", 0.5, 0.5, 0.3802], ["Si", 0.6667, 0.8333, 0.3802], ["Si", 0.5, 1.0, 0.3802], ["Si", 0.6667, 0.3333, 0.3802], ["Si", 0.8333, 0.6667, 0.3802], ["Si", 0.8333, 0.1667, 0.3802], ["C", 0.1667, 0.6667, 0.3664], ["C", 0.3333, 0.0, 0.3664], ["C", 0.1667, 0.1667, 0.3664], ["C", 0.3333, 0.5, 0.3664], ["C", 0.5, 0.8333, 0.3664], ["C", 0.5, 0.3333, 0.3664], ["C", 0.6667, 0.6667, 0.3664], ["C", 0.8333, 0.0, 0.3664], ["C", 0.6667, 0.1667, 0.3664], ["C", 0.8333, 0.5, 0.3664], ["C", 0.0, 0.8333, 0.3664], ["C", 0.0, 0.3333, 0.3664], ["H", 0.1667, 0.6667, 0.3429], ["H", 0.3333, 0.0, 0.3429], ["H", 0.1667, 0.1667, 0.3429], ["H", 0.3333, 0.5, 0.3429], ["H", 0.5, 0.8333, 0.3429], ["H", 0.5, 0.3333, 0.3429], ["H", 0.6667, 0.6667, 0.3429], ["H", 0.8333, 0.0, 0.3429], ["H", 0.6667, 0.1667, 0.3429], ["H", 0.8333, 0.5, 0.3429], ["H", 0.0, 0.8333, 0.3429], ["H", 0.0, 0.3333, 0.3429], ["Si", 0.9996, 0.505, 0.9997], ["Si", 0.1732, 0.8397, 0.9996], ["Si", 0.9999, 0.0004, 0.9993], ["Si", 0.1658, 0.3373, 0.0002], ["Si", 0.3338, 0.6685, 0.0024], ["Si", 0.3346, 0.1702, 0.001], ["Si", 0.4955, 0.5019, 0.9999], ["Si", 0.6644, 0.8409, 0.9983], ["Si", 0.4936, 0.0015, 0.003], ["Si", 0.6665, 0.3414, 0.0005], ["Si", 0.8372, 0.6743, 0.9989], ["Si", 0.8286, 0.1692, 0.9989], ["C", 0.1668, 0.6699, 0.0137], ["C", 0.3314, 0.004, 0.0156], ["C", 0.1656, 0.1695, 0.013], ["C", 0.3322, 0.5007, 0.0153], ["C", 0.4998, 0.8366, 0.0148], ["C", 0.5002, 0.3391, 0.0141], ["C", 0.6656, 0.6713, 0.0113], ["C", 0.8329, 0.0035, 0.0127], ["C", 0.6642, 0.1713, 0.0136], ["C", 0.8334, 0.5054, 0.0139], ["C", 0.0034, 0.8363, 0.0135], ["C", 0.9973, 0.3351, 0.0126], ["Si", 0.1662, 0.6672, 0.0552], ["Si", 0.3324, 0.0003, 0.0561], ["Si", 0.1662, 0.167, 0.0549], ["Si", 0.3333, 0.4997, 0.0559], ["Si", 0.5005, 0.8338, 0.0558], ["Si", 0.5002, 0.3347, 0.0554], ["Si", 0.6665, 0.6677, 0.0543], ["Si", 0.8332, 0.0005, 0.0546], ["Si", 0.6667, 0.1679, 0.0553], ["Si", 0.8334, 0.5012, 0.0551], ["Si", 0.0007, 0.8336, 0.0549], ["Si", 0.9993, 0.3333, 0.0547], ["C", 0.1667, 0.5, 0.0689], ["C", 0.3333, 0.8333, 0.0689], ["C", 0.1667, 1.0, 0.0689], ["C", 0.3333, 0.3333, 0.0689], ["C", 0.5, 0.6667, 0.0689], ["C", 0.5, 0.1667, 0.0689], ["C", 0.6667, 0.5, 0.0689], ["C", 0.8333, 0.8333, 0.0689], ["C", 0.6667, 1.0, 0.0689], ["C", 0.8333, 0.3333, 0.0689], ["C", 0.0, 0.6667, 0.0689], ["C", 0.0, 0.1667, 0.0689], ["Si", 0.1667, 0.5, 0.1105], ["Si", 0.3333, 0.8333, 0.1105], ["Si", 0.1667, 1.0, 0.1105], ["Si", 0.3333, 0.3333, 0.1105], ["Si", 0.5, 0.6667, 0.1105], ["Si", 0.5, 0.1667, 0.1105], ["Si", 0.6667, 0.5, 0.1105], ["Si", 0.8333, 0.8333, 0.1105], ["Si", 0.6667, 1.0, 0.1105], ["Si", 0.8333, 0.3333, 0.1105], ["Si", 0.0, 0.6667, 0.1105], ["Si", 0.0, 0.1667, 0.1105], ["C", 0.1667, 0.6667, 0.1243], ["C", 0.3333, 0.0, 0.1243], ["C", 0.1667, 0.1667, 0.1243], ["C", 0.3333, 0.5, 0.1243], ["C", 0.5, 0.8333, 0.1243], ["C", 0.5, 0.3333, 0.1243], ["C", 0.6667, 0.6667, 0.1243], ["C", 0.8333, 0.0, 0.1243], ["C", 0.6667, 0.1667, 0.1243], ["C", 0.8333, 0.5, 0.1243], ["C", 0.0, 0.8333, 0.1243], ["C", 0.0, 0.3333, 0.1243], ["Si", 0.1667, 0.6667, 0.1657], ["Si", 0.3333, 0.0, 0.1657], ["Si", 0.1667, 0.1667, 0.1657], ["Si", 0.3333, 0.5, 0.1657], ["Si", 0.5, 0.8333, 0.1657], ["Si", 0.5, 0.3333, 0.1657], ["Si", 0.6667, 0.6667, 0.1657], ["Si", 0.8333, 0.0, 0.1657], ["Si", 0.6667, 0.1667, 0.1657], ["Si", 0.8333, 0.5, 0.1657], ["Si", 0.0, 0.8333, 0.1657], ["Si", 0.0, 0.3333, 0.1657], ["C", 1.0, 0.5, 0.1794], ["C", 0.1667, 0.8333, 0.1794], ["C", 0.0, 0.0, 0.1794], ["C", 0.1667, 0.3333, 0.1794], ["C", 0.3333, 0.6667, 0.1794], ["C", 0.3333, 0.1667, 0.1794], ["C", 0.5, 0.5, 0.1794], ["C", 0.6667, 0.8333, 0.1794], ["C", 0.5, 1.0, 0.1794], ["C", 0.6667, 0.3333, 0.1794], ["C", 0.8333, 0.6667, 0.1794], ["C", 0.8333, 0.1667, 0.1794], ["Si", 1.0, 0.5, 0.2209], ["Si", 0.1667, 0.8333, 0.2209], ["Si", 0.0, 0.0, 0.2209], ["Si", 0.1667, 0.3333, 0.2209], ["Si", 0.3333, 0.6667, 0.2209], ["Si", 0.3333, 0.1667, 0.2209], ["Si", 0.5, 0.5, 0.2209], ["Si", 0.6667, 0.8333, 0.2209], ["Si", 0.5, 1.0, 0.2209], ["Si", 0.6667, 0.3333, 0.2209], ["Si", 0.8333, 0.6667, 0.2209], ["Si", 0.8333, 0.1667, 0.2209], ["C", 0.1667, 0.6667, 0.2348], ["C", 0.3333, 0.0, 0.2348], ["C", 0.1667, 0.1667, 0.2348], ["C", 0.3333, 0.5, 0.2348], ["C", 0.5, 0.8333, 0.2348], ["C", 0.5, 0.3333, 0.2348], ["C", 0.6667, 0.6667, 0.2348], ["C", 0.8333, 0.0, 0.2348], ["C", 0.6667, 0.1667, 0.2348], ["C", 0.8333, 0.5, 0.2348], ["C", 0.0, 0.8333, 0.2348], ["C", 0.0, 0.3333, 0.2348], ["H", 0.1667, 0.6667, 0.2582], ["H", 0.3333, 0.0, 0.2582], ["H", 0.1667, 0.1667, 0.2582], ["H", 0.3333, 0.5, 0.2582], ["H", 0.5, 0.8333, 0.2582], ["H", 0.5, 0.3333, 0.2582], ["H", 0.6667, 0.6667, 0.2582], ["H", 0.8333, 0.0, 0.2582], ["H", 0.6667, 0.1667, 0.2582], ["H", 0.8333, 0.5, 0.2582], ["H", 0.0, 0.8333, 0.2582], ["H", 0.0, 0.3333, 0.2582], ["Hf", 0.2295, 0.9906, 0.8333], ["O", 0.8356, 0.701, 0.6361], ["O", 0.0206, 0.2254, 0.7611], ["O", 0.1606, 0.816, 0.6377], ["O", 0.4072, 0.5035, 0.7902], ["Hf", 0.7446, 0.4419, 0.7471], ["Si", 0.2564, 0.2735, 0.8341], ["O", 0.6679, 0.9827, 0.8963], ["O", 0.878, 0.0456, 0.854], ["O", 0.6659, 0.5679, 0.736], ["O", 0.023, 0.8479, 0.8282], ["O", 0.3414, 0.6334, 0.8642], ["Si", 0.2239, 0.5093, 0.8871], ["O", 0.032, 0.0737, 0.9071], ["O", 0.4452, 0.6107, 0.6828], ["O", 0.2826, 0.0292, 0.7443], ["Si", 0.9239, 0.2754, 0.779], ["O", 0.8039, 0.533, 0.7861], ["O", 0.8552, 0.5184, 0.8594], ["O", 0.4909, 0.688, 0.7482], ["O", 0.8474, 0.1716, 0.807], ["O", 0.1764, 0.4164, 0.6856], ["O", 0.6255, 0.2844, 0.6398], ["O", 0.9904, 0.5102, 0.9642], ["O", 0.0909, 0.541, 0.8862], ["Hf", 0.1989, 0.1948, 0.6589], ["O", 0.6569, 0.114, 0.6806], ["O", 0.2074, 0.9586, 0.9171], ["O", 0.1833, 0.364, 0.9642], ["O", 0.8977, 0.1677, 0.7059], ["O", 0.9695, 0.6851, 0.6808], ["Hf", 0.4876, 0.2977, 0.9333], ["Si", 0.7494, 0.9233, 0.8733], ["Si", 0.8322, 0.7017, 0.6711], ["O", 0.5815, 0.9722, 0.7581], ["Hf", 0.4406, 0.849, 0.8777], ["O", 0.6683, 0.9165, 0.7092], ["Si", 0.3237, 0.5093, 0.9511], ["O", 0.8371, 0.3724, 0.9082], ["O", 0.416, 0.1066, 0.6831], ["Hf", 0.6378, 0.0115, 0.9397], ["O", 0.4872, 0.9984, 0.6366], ["Hf", 0.7856, 0.0044, 0.6696], ["O", 0.3466, 0.3637, 0.7387], ["O", 0.3536, 0.1734, 0.966], ["Hf", 0.7632, 0.618, 0.8775], ["O", 0.8497, 0.6825, 0.9631], ["O", 0.7952, 0.2635, 0.7576], ["Hf", 0.1047, 0.2836, 0.7208], ["Hf", 0.3799, 0.2002, 0.7173], ["Hf", 0.8671, 0.7296, 0.799], ["O", 0.4746, 0.9882, 0.9671], ["Hf", 0.4898, 0.6262, 0.827], ["O", 0.3956, 0.8556, 0.92], ["Si", 0.3697, 0.5062, 0.7562], ["O", 0.8104, 0.8248, 0.7683], ["O", 0.219, 0.5027, 0.7457], ["O", 0.939, 0.5222, 0.7302], ["O", 0.7994, 0.8224, 0.8906], ["O", 0.1789, 0.3326, 0.6345], ["Hf", 0.7091, 0.7682, 0.7303], ["O", 0.2164, 0.1546, 0.8626], ["Si", 0.4673, 0.8127, 0.7678], ["O", 0.6984, 0.6573, 0.8328], ["Si", 0.1762, 0.2051, 0.8941], ["O", 0.0109, 0.5299, 0.6392], ["Si", 0.5413, 0.1323, 0.6597], ["O", 0.3405, 0.6531, 0.967], ["O", 0.3188, 0.5451, 0.9172], ["O", 0.2071, 0.6719, 0.6823], ["O", 0.404, 0.3444, 0.6812], ["O", 0.4876, 0.1158, 0.9239], ["Si", 0.0888, 0.6766, 0.6599], ["O", 0.6735, 0.5668, 0.68], ["O", 0.7992, 0.1597, 0.9631], ["O", 0.2022, 0.8567, 0.9639], ["O", 0.9995, 0.9867, 0.9641], ["O", 0.6005, 0.8254, 0.8543], ["O", 0.3054, 0.7887, 0.7567], ["O", 0.9021, 0.3, 0.8574], ["O", 0.3194, 0.2809, 0.9136], ["O", 0.1056, 0.2721, 0.8278], ["O", 0.0097, 0.0264, 0.6398], ["Si", 0.3344, 0.9558, 0.9376], ["O", 0.5008, 0.5048, 0.6349], ["Hf", 0.0937, 0.592, 0.7579], ["O", 0.4642, 0.4888, 0.9626], ["O", 0.586, 0.2495, 0.7292], ["Si", 0.9195, 0.431, 0.8773], ["O", 0.3214, 0.1529, 0.6341], ["O", 0.6461, 0.4788, 0.9093], ["O", 0.6764, 0.8525, 0.639], ["O", 0.0727, 0.7734, 0.7705], ["O", 0.6535, 0.8623, 0.9626], ["Hf", 0.6909, 0.1106, 0.725], ["Si", 0.9364, 0.1991, 0.837], ["O", 0.837, 0.836, 0.6899], ["Si", 0.2438, 0.9035, 0.7672], ["O", 0.6674, 0.3643, 0.9639], ["Hf", 0.8456, 0.5148, 0.9378], ["O", 0.4627, 0.7685, 0.8014], ["O", 0.2867, 0.1776, 0.8115], ["O", 0.3874, 0.4268, 0.845], ["O", 0.8369, 0.1554, 0.6381], ["O", 0.9248, 0.6859, 0.9086], ["O", 0.1598, 0.1452, 0.7028], ["O", 0.3124, 0.9498, 0.799], ["Hf", 0.0051, 0.8954, 0.9268], ["O", 0.3532, 0.9448, 0.8594], ["Si", 0.2827, 0.5767, 0.6716], ["Si", 0.508, 0.5075, 0.67], ["O", 0.3133, 0.6293, 0.6371], ["O", 0.149, 0.3362, 0.8839], ["O", 0.0177, 0.4461, 0.7886]]}, "structure_after_r2scan": {"lattice_angstrom": [[9.228, 5.328, 0.0], [-9.228, 5.328, 0.0], [0.0, 0.0, 45.587]], "sites_fractional": [["Si", 0.0004, 0.5004, 0.6023], ["Si", 0.1664, 0.8282, 0.6016], ["Si", 0.9991, 0.0024, 0.6028], ["Si", 0.1678, 0.3321, 0.5986], ["Si", 0.3304, 0.6569, 0.6012], ["Si", 0.329, 0.1612, 0.5988], ["Si", 0.4997, 0.4974, 0.5992], ["Si", 0.6668, 0.8336, 0.6023], ["Si", 0.4972, 0.9951, 0.6003], ["Si", 0.6579, 0.3205, 0.6032], ["Si", 0.8324, 0.6692, 0.6009], ["Si", 0.8337, 0.1634, 0.6018], ["C", 0.1664, 0.6633, 0.5873], ["C", 0.3309, 0.9947, 0.5869], ["C", 0.1632, 0.1629, 0.5861], ["C", 0.3342, 0.4974, 0.5857], ["C", 0.4972, 0.8277, 0.5885], ["C", 0.499, 0.3292, 0.5872], ["C", 0.6662, 0.667, 0.5873], ["C", 0.8331, 0.9977, 0.5875], ["C", 0.6661, 0.1624, 0.5875], ["C", 0.8283, 0.4955, 0.5902], ["C", 0.0019, 0.8348, 0.5884], ["C", 0.9986, 0.3334, 0.588], ["Si", 0.1668, 0.666, 0.5461], ["Si", 0.3324, 0.9984, 0.5458], ["Si", 0.1652, 0.1652, 0.5454], ["Si", 0.3335, 0.4999, 0.5452], ["Si", 0.4995, 0.832, 0.5464], ["Si", 0.5003, 0.3326, 0.5459], ["Si", 0.6668, 0.6674, 0.546], ["Si", 0.8335, 0.9994, 0.5463], ["Si", 0.6668, 0.1662, 0.5462], ["Si", 0.8318, 0.4985, 0.547], ["Si", 0.0008, 0.8346, 0.5465], ["Si", 0.9993, 0.3335, 0.5463], ["C", 0.1667, 0.5, 0.5322], ["C", 0.3333, 0.8333, 0.5322], ["C", 0.1667, 1.0, 0.5322], ["C", 0.3333, 0.3333, 0.5322], ["C", 0.5, 0.6667, 0.5322], ["C", 0.5, 0.1667, 0.5322], ["C", 0.6667, 0.5, 0.5322], ["C", 0.8333, 0.8333, 0.5322], ["C", 0.6667, 1.0, 0.5322], ["C", 0.8333, 0.3333, 0.5322], ["C", 0.0, 0.6667, 0.5322], ["C", 0.0, 0.1667, 0.5322], ["Si", 0.1667, 0.5, 0.4907], ["Si", 0.3333, 0.8333, 0.4907], ["Si", 0.1667, 1.0, 0.4907], ["Si", 0.3333, 0.3333, 0.4907], ["Si", 0.5, 0.6667, 0.4907], ["Si", 0.5, 0.1667, 0.4907], ["Si", 0.6667, 0.5, 0.4907], ["Si", 0.8333, 0.8333, 0.4907], ["Si", 0.6667, 1.0, 0.4907], ["Si", 0.8333, 0.3333, 0.4907], ["Si", 0.0, 0.6667, 0.4907], ["Si", 0.0, 0.1667, 0.4907], ["C", 0.1667, 0.6667, 0.4768], ["C", 0.3333, 0.0, 0.4768], ["C", 0.1667, 0.1667, 0.4768], ["C", 0.3333, 0.5, 0.4768], ["C", 0.5, 0.8333, 0.4768], ["C", 0.5, 0.3333, 0.4768], ["C", 0.6667, 0.6667, 0.4768], ["C", 0.8333, 0.0, 0.4768], ["C", 0.6667, 0.1667, 0.4768], ["C", 0.8333, 0.5, 0.4768], ["C", 0.0, 0.8333, 0.4768], ["C", 0.0, 0.3333, 0.4768], ["Si", 0.1667, 0.6667, 0.4354], ["Si", 0.3333, 0.0, 0.4354], ["Si", 0.1667, 0.1667, 0.4354], ["Si", 0.3333, 0.5, 0.4354], ["Si", 0.5, 0.8333, 0.4354], ["Si", 0.5, 0.3333, 0.4354], ["Si", 0.6667, 0.6667, 0.4354], ["Si", 0.8333, 0.0, 0.4354], ["Si", 0.6667, 0.1667, 0.4354], ["Si", 0.8333, 0.5, 0.4354], ["Si", 0.0, 0.8333, 0.4354], ["Si", 0.0, 0.3333, 0.4354], ["C", 1.0, 0.5, 0.4218], ["C", 0.1667, 0.8333, 0.4218], ["C", 0.0, 0.0, 0.4218], ["C", 0.1667, 0.3333, 0.4218], ["C", 0.3333, 0.6667, 0.4218], ["C", 0.3333, 0.1667, 0.4218], ["C", 0.5, 0.5, 0.4218], ["C", 0.6667, 0.8333, 0.4218], ["C", 0.5, 1.0, 0.4218], ["C", 0.6667, 0.3333, 0.4218], ["C", 0.8333, 0.6667, 0.4218], ["C", 0.8333, 0.1667, 0.4218], ["Si", 1.0, 0.5, 0.3802], ["Si", 0.1667, 0.8333, 0.3802], ["Si", 0.0, 0.0, 0.3802], ["Si", 0.1667, 0.3333, 0.3802], ["Si", 0.3333, 0.6667, 0.3802], ["Si", 0.3333, 0.1667, 0.3802], ["Si", 0.5, 0.5, 0.3802], ["Si", 0.6667, 0.8333, 0.3802], ["Si", 0.5, 1.0, 0.3802], ["Si", 0.6667, 0.3333, 0.3802], ["Si", 0.8333, 0.6667, 0.3802], ["Si", 0.8333, 0.1667, 0.3802], ["C", 0.1667, 0.6667, 0.3664], ["C", 0.3333, 0.0, 0.3664], ["C", 0.1667, 0.1667, 0.3664], ["C", 0.3333, 0.5, 0.3664], ["C", 0.5, 0.8333, 0.3664], ["C", 0.5, 0.3333, 0.3664], ["C", 0.6667, 0.6667, 0.3664], ["C", 0.8333, 0.0, 0.3664], ["C", 0.6667, 0.1667, 0.3664], ["C", 0.8333, 0.5, 0.3664], ["C", 0.0, 0.8333, 0.3664], ["C", 0.0, 0.3333, 0.3664], ["H", 0.1667, 0.6667, 0.3429], ["H", 0.3333, 0.0, 0.3429], ["H", 0.1667, 0.1667, 0.3429], ["H", 0.3333, 0.5, 0.3429], ["H", 0.5, 0.8333, 0.3429], ["H", 0.5, 0.3333, 0.3429], ["H", 0.6667, 0.6667, 0.3429], ["H", 0.8333, 0.0, 0.3429], ["H", 0.6667, 0.1667, 0.3429], ["H", 0.8333, 0.5, 0.3429], ["H", 0.0, 0.8333, 0.3429], ["H", 0.0, 0.3333, 0.3429], ["Si", 0.0013, 0.5031, 0.9997], ["Si", 0.1722, 0.8387, 0.9997], ["Si", 0.0016, 0.0008, 0.9997], ["Si", 0.1672, 0.3358, 0.0001], ["Si", 0.335, 0.6671, 0.002], ["Si", 0.3368, 0.1695, 0.0006], ["Si", 0.4977, 0.5006, 0.0], ["Si", 0.6661, 0.8391, 0.9984], ["Si", 0.4944, 0.9987, 0.0029], ["Si", 0.6685, 0.3405, 0.0006], ["Si", 0.8402, 0.6736, 0.999], ["Si", 0.8296, 0.1673, 0.9987], ["C", 0.1685, 0.6697, 0.0133], ["C", 0.3324, 0.0025, 0.0152], ["C", 0.1681, 0.1694, 0.013], ["C", 0.3337, 0.5002, 0.0152], ["C", 0.5008, 0.8347, 0.0147], ["C", 0.5017, 0.3379, 0.014], ["C", 0.6677, 0.6701, 0.0112], ["C", 0.834, 0.0026, 0.0128], ["C", 0.6646, 0.1695, 0.0133], ["C", 0.8354, 0.5044, 0.0139], ["C", 0.0042, 0.8362, 0.0139], ["C", 0.9985, 0.3335, 0.0125], ["Si", 0.1666, 0.6673, 0.0551], ["Si", 0.3325, 0.0001, 0.0559], ["Si", 0.1668, 0.1671, 0.0549], ["Si", 0.3334, 0.4995, 0.0558], ["Si", 0.5004, 0.8332, 0.0557], ["Si", 0.5003, 0.3344, 0.0554], ["Si", 0.6668, 0.6673, 0.0543], ["Si", 0.8333, 0.0004, 0.0546], ["Si", 0.6665, 0.1674, 0.0551], ["Si", 0.8337, 0.501, 0.0551], ["Si", 0.0009, 0.8335, 0.0551], ["Si", 0.9994, 0.3328, 0.0547], ["C", 0.1667, 0.5, 0.0689], ["C", 0.3333, 0.8333, 0.0689], ["C", 0.1667, 1.0, 0.0689], ["C", 0.3333, 0.3333, 0.0689], ["C", 0.5, 0.6667, 0.0689], ["C", 0.5, 0.1667, 0.0689], ["C", 0.6667, 0.5, 0.0689], ["C", 0.8333, 0.8333, 0.0689], ["C", 0.6667, 1.0, 0.0689], ["C", 0.8333, 0.3333, 0.0689], ["C", 0.0, 0.6667, 0.0689], ["C", 0.0, 0.1667, 0.0689], ["Si", 0.1667, 0.5, 0.1105], ["Si", 0.3333, 0.8333, 0.1105], ["Si", 0.1667, 1.0, 0.1105], ["Si", 0.3333, 0.3333, 0.1105], ["Si", 0.5, 0.6667, 0.1105], ["Si", 0.5, 0.1667, 0.1105], ["Si", 0.6667, 0.5, 0.1105], ["Si", 0.8333, 0.8333, 0.1105], ["Si", 0.6667, 1.0, 0.1105], ["Si", 0.8333, 0.3333, 0.1105], ["Si", 0.0, 0.6667, 0.1105], ["Si", 0.0, 0.1667, 0.1105], ["C", 0.1667, 0.6667, 0.1243], ["C", 0.3333, 0.0, 0.1243], ["C", 0.1667, 0.1667, 0.1243], ["C", 0.3333, 0.5, 0.1243], ["C", 0.5, 0.8333, 0.1243], ["C", 0.5, 0.3333, 0.1243], ["C", 0.6667, 0.6667, 0.1243], ["C", 0.8333, 0.0, 0.1243], ["C", 0.6667, 0.1667, 0.1243], ["C", 0.8333, 0.5, 0.1243], ["C", 0.0, 0.8333, 0.1243], ["C", 0.0, 0.3333, 0.1243], ["Si", 0.1667, 0.6667, 0.1657], ["Si", 0.3333, 0.0, 0.1657], ["Si", 0.1667, 0.1667, 0.1657], ["Si", 0.3333, 0.5, 0.1657], ["Si", 0.5, 0.8333, 0.1657], ["Si", 0.5, 0.3333, 0.1657], ["Si", 0.6667, 0.6667, 0.1657], ["Si", 0.8333, 0.0, 0.1657], ["Si", 0.6667, 0.1667, 0.1657], ["Si", 0.8333, 0.5, 0.1657], ["Si", 0.0, 0.8333, 0.1657], ["Si", 0.0, 0.3333, 0.1657], ["C", 1.0, 0.5, 0.1794], ["C", 0.1667, 0.8333, 0.1794], ["C", 0.0, 0.0, 0.1794], ["C", 0.1667, 0.3333, 0.1794], ["C", 0.3333, 0.6667, 0.1794], ["C", 0.3333, 0.1667, 0.1794], ["C", 0.5, 0.5, 0.1794], ["C", 0.6667, 0.8333, 0.1794], ["C", 0.5, 1.0, 0.1794], ["C", 0.6667, 0.3333, 0.1794], ["C", 0.8333, 0.6667, 0.1794], ["C", 0.8333, 0.1667, 0.1794], ["Si", 1.0, 0.5, 0.2209], ["Si", 0.1667, 0.8333, 0.2209], ["Si", 0.0, 0.0, 0.2209], ["Si", 0.1667, 0.3333, 0.2209], ["Si", 0.3333, 0.6667, 0.2209], ["Si", 0.3333, 0.1667, 0.2209], ["Si", 0.5, 0.5, 0.2209], ["Si", 0.6667, 0.8333, 0.2209], ["Si", 0.5, 1.0, 0.2209], ["Si", 0.6667, 0.3333, 0.2209], ["Si", 0.8333, 0.6667, 0.2209], ["Si", 0.8333, 0.1667, 0.2209], ["C", 0.1667, 0.6667, 0.2348], ["C", 0.3333, 0.0, 0.2348], ["C", 0.1667, 0.1667, 0.2348], ["C", 0.3333, 0.5, 0.2348], ["C", 0.5, 0.8333, 0.2348], ["C", 0.5, 0.3333, 0.2348], ["C", 0.6667, 0.6667, 0.2348], ["C", 0.8333, 0.0, 0.2348], ["C", 0.6667, 0.1667, 0.2348], ["C", 0.8333, 0.5, 0.2348], ["C", 0.0, 0.8333, 0.2348], ["C", 0.0, 0.3333, 0.2348], ["H", 0.1667, 0.6667, 0.2582], ["H", 0.3333, 0.0, 0.2582], ["H", 0.1667, 0.1667, 0.2582], ["H", 0.3333, 0.5, 0.2582], ["H", 0.5, 0.8333, 0.2582], ["H", 0.5, 0.3333, 0.2582], ["H", 0.6667, 0.6667, 0.2582], ["H", 0.8333, 0.0, 0.2582], ["H", 0.6667, 0.1667, 0.2582], ["H", 0.8333, 0.5, 0.2582], ["H", 0.0, 0.8333, 0.2582], ["H", 0.0, 0.3333, 0.2582], ["Hf", 0.239, 0.9798, 0.8321], ["O", 0.8403, 0.6994, 0.636], ["O", 0.0268, 0.2144, 0.761], ["O", 0.1626, 0.8086, 0.6378], ["O", 0.4237, 0.4948, 0.7891], ["Hf", 0.7555, 0.4342, 0.746], ["Si", 0.2636, 0.2617, 0.8332], ["O", 0.6715, 0.9733, 0.8957], ["O", 0.8868, 0.0448, 0.855], ["O", 0.69, 0.5698, 0.7337], ["O", 0.0342, 0.8378, 0.8268], ["O", 0.3564, 0.6185, 0.864], ["Si", 0.2359, 0.4946, 0.8868], ["O", 0.0457, 0.0498, 0.9076], ["O", 0.4509, 0.6042, 0.682], ["O", 0.2895, 0.0165, 0.7425], ["Si", 0.9298, 0.2649, 0.7789], ["O", 0.8117, 0.5232, 0.7851], ["O", 0.8787, 0.5275, 0.859], ["O", 0.5026, 0.6793, 0.7468], ["O", 0.8548, 0.1624, 0.8071], ["O", 0.1865, 0.4056, 0.6848], ["O", 0.6285, 0.2813, 0.6392], ["O", 0.9948, 0.5067, 0.9642], ["O", 0.1103, 0.5372, 0.8848], ["Hf", 0.2006, 0.1983, 0.6592], ["O", 0.6641, 0.1094, 0.68], ["O", 0.2328, 0.9592, 0.9156], ["O", 0.1867, 0.3606, 0.964], ["O", 0.9091, 0.1666, 0.7051], ["O", 0.9713, 0.6706, 0.6804], ["Hf", 0.4961, 0.2932, 0.9331], ["Si", 0.7505, 0.9168, 0.8716], ["Si", 0.8362, 0.6902, 0.6709], ["O", 0.595, 0.9614, 0.7571], ["Hf", 0.4461, 0.835, 0.8771], ["O", 0.6834, 0.9136, 0.7078], ["Si", 0.328, 0.5057, 0.9515], ["O", 0.8567, 0.3794, 0.9076], ["O", 0.4237, 0.1024, 0.6821], ["Hf", 0.6432, 0.0062, 0.9391], ["O", 0.4923, 0.996, 0.636], ["Hf", 0.7963, 0.0015, 0.6672], ["O", 0.3639, 0.3593, 0.7377], ["O", 0.3593, 0.1719, 0.9655], ["Hf", 0.7745, 0.6146, 0.8777], ["O", 0.8629, 0.6842, 0.9632], ["O", 0.8021, 0.2527, 0.7573], ["Hf", 0.1123, 0.2766, 0.7211], ["Hf", 0.3881, 0.1915, 0.7164], ["Hf", 0.8738, 0.7185, 0.7987], ["O", 0.4722, 0.9763, 0.9669], ["Hf", 0.4985, 0.6159, 0.8261], ["O", 0.4082, 0.8508, 0.9199], ["Si", 0.3835, 0.4989, 0.7554], ["O", 0.8225, 0.8183, 0.7684], ["O", 0.2305, 0.4929, 0.7457], ["O", 0.9512, 0.5072, 0.7298], ["O", 0.7866, 0.8045, 0.8872], ["O", 0.1804, 0.3323, 0.6338], ["Hf", 0.7244, 0.7677, 0.73], ["O", 0.2214, 0.1412, 0.8615], ["Si", 0.4769, 0.803, 0.7665], ["O", 0.706, 0.6484, 0.8318], ["Si", 0.1825, 0.1868, 0.8936], ["O", 0.0138, 0.5225, 0.6384], ["Si", 0.5501, 0.1295, 0.659], ["O", 0.3404, 0.6494, 0.9664], ["O", 0.3294, 0.5342, 0.917], ["O", 0.2088, 0.6588, 0.6819], ["O", 0.409, 0.337, 0.6805], ["O", 0.5083, 0.1158, 0.9246], ["Si", 0.0923, 0.6668, 0.6594], ["O", 0.6775, 0.5533, 0.6785], ["O", 0.8003, 0.1564, 0.9629], ["O", 0.1945, 0.8587, 0.9629], ["O", 0.005, 0.9904, 0.9647], ["O", 0.6057, 0.8291, 0.8511], ["O", 0.3163, 0.7798, 0.7552], ["O", 0.9145, 0.3026, 0.8561], ["O", 0.3312, 0.2685, 0.9114], ["O", 0.1145, 0.2647, 0.8275], ["O", 0.0046, 0.0273, 0.6401], ["Si", 0.3513, 0.954, 0.9374], ["O", 0.5018, 0.4999, 0.6345], ["Hf", 0.1036, 0.5819, 0.7578], ["O", 0.4686, 0.4869, 0.9627], ["O", 0.5947, 0.2444, 0.7285], ["Si", 0.9376, 0.4346, 0.8765], ["O", 0.3147, 0.1486, 0.6341], ["O", 0.6568, 0.4719, 0.9092], ["O", 0.6787, 0.8492, 0.6383], ["O", 0.0825, 0.7619, 0.7694], ["O", 0.6557, 0.8578, 0.9626], ["Hf", 0.7021, 0.1037, 0.7238], ["Si", 0.946, 0.1956, 0.837], ["O", 0.8443, 0.825, 0.6895], ["Si", 0.2528, 0.8927, 0.7658], ["O", 0.6728, 0.3648, 0.9641], ["Hf", 0.8508, 0.511, 0.9379], ["O", 0.4658, 0.7528, 0.7999], ["O", 0.2924, 0.1662, 0.8103], ["O", 0.3956, 0.4146, 0.8438], ["O", 0.8365, 0.1544, 0.6371], ["O", 0.9353, 0.688, 0.9093], ["O", 0.1663, 0.1391, 0.703], ["O", 0.3213, 0.9407, 0.7976], ["Hf", 0.0355, 0.887, 0.9317], ["O", 0.359, 0.9278, 0.8582], ["Si", 0.2883, 0.5688, 0.6706], ["Si", 0.5127, 0.4999, 0.6693], ["O", 0.3186, 0.6275, 0.6367], ["O", 0.1534, 0.3198, 0.8846], ["O", 0.026, 0.4358, 0.7884]]}, "definitions": "The barrier for holes is the channel's valence edge less the insulator's, and that for electrons is the insulator's conduction edge less the channel's. By our own rule, the glass's valence edge passes over one filled level for every 20 anions, which in oxides usually puts it 0.2 to 0.7 eV under the highest, and with nitrogen can put it further. Its conduction edge passes over up to as many empty levels that are spread over fewer than ten atoms.", "run_times": ["r²SCAN and HSE06 on the channel's crystal (8 atoms): 8 s on 16 vCPUs (Intel Xeon).", "melt, quench and vibrations of the glass with PET-MAD, 6 runs (108 atoms): 848 to 2,033 s each on 4 vCPUs (AMD EPYC, Intel Xeon).", "r²SCAN relaxation of the glass in the DFT code, 6 runs (108 atoms): 125 to 521 s each on 16 vCPUs (AMD EPYC, Intel Xeon).", "levels of the glass in the DFT code, once with HSE06 and twice with dielectric-dependent PBE0, 6 runs (108 atoms): 339 to 556 s each on 16 vCPUs (AMD EPYC).", "melt and quench of the insulator on the channel with PET-MAD, 10 runs (282 atoms): 661 to 1,639 s each on 16 vCPUs (AMD EPYC, Intel Xeon).", "r²SCAN relaxation of the stack in the DFT code, 10 runs (378 atoms): 172 to 456 s each on 16 vCPUs (AMD EPYC, Intel Xeon)."]}